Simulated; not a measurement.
{"formula": "Ti6TaPt5", "space_group": "P2/m", "property": "electric field gradients and quadrupole couplings", "method": {"name": "r²SCAN", "program": "dft", "known_error": "These runs use the DFT code's usual PAW data, as the ground state did."}, "notes": ["The gradients are for atoms at rest. Vzz is the tensor's principal value of largest size. A coupling is the size of eQVzz/h, for the isotope's tabulated quadrupole moment Q (Stone, IAEA, INDC(NDS)-0833, 2021). A site's number counts its element's sites in the structure's order.", "Spin–orbit coupling is left out, which can move the gradients at and beside Ta and Pt. In our tests it moved some heavy elements' by next to nothing, and Bi's in Bi₂Se₃ by over half.", "The gradients are those of the magnetic state, whose order, uneven filling of the orbitals or slight distortion can give a site a gradient or an asymmetry that the structure's symmetry forbids. Where it makes a site's atoms differ, the largest is given. An NQR line leaves out the hyperfine field of that order, which would split it.", "The remaining notes are on the crystal's structure and ground state.", "r²SCAN can give a metal moments that are too large, or that the real one lacks, and can choose the wrong order."], "caution": "Some of these results are doubtful; see the notes after them.", "values": {"sites": {"Ti1": {"Vzz_1e21_V_per_m2": 0.27, "asymmetry": 0.25, "isotope": "49Ti", "quadrupole_coupling_size_MHz": 1.64, "highest_NQR_line_MHz": 0.35}, "Ti2": {"Vzz_1e21_V_per_m2": -0.84, "asymmetry": 0.41, "isotope": "49Ti", "quadrupole_coupling_size_MHz": 5.02, "highest_NQR_line_MHz": 1.06}, "Ta": {"Vzz_1e21_V_per_m2": -5.38, "asymmetry": 0.31, "isotope": "181Ta", "quadrupole_coupling_size_MHz": 412, "highest_NQR_line_MHz": 87.5}, "Pt1": {"Vzz_1e21_V_per_m2": -19.0, "asymmetry": 0.43, "Vzz_axis": "along b"}, "Pt2": {"Vzz_1e21_V_per_m2": 25.8, "asymmetry": 0.67, "Vzz_axis": "along b"}, "Pt3": {"Vzz_1e21_V_per_m2": -9.3, "asymmetry": 0.85, "Vzz_axis": "at 71° to its shortest bond (to Ti)"}}}, "structure": {"cell": {"a": 4.576, "b": 6.194, "c": 6.892, "beta": 103.65}, "sites": [["Ti", "2i", 0, 0.2507, 0], ["Ti", "4o", 0.3699, 0.246, 0.6556], ["Ta", "1d", 0.5, 0, 0], ["Pt", "1e", 0.5, 0.5, 0], ["Pt", "2m", 0.1096, 0, 0.3198], ["Pt", "2n", 0.1038, 0.5, 0.317]], "relaxed_in": "r²SCAN", "starting_structure": "a calculated one from the Alexandria database"}, "ground_state": {"method": "r²SCAN", "program": "dft", "energy_above_hull_meV_per_atom": 79, "magnetic_order": "antiferromagnetic"}, "notes_on_the_results": {"notes": ["By Löwdin's projections in the DFT code, Pt1's d orbitals hold 8.91 electrons, and dxy + dx²−y² − (dxz + dyz)/2 − dz² is +0.03, with z along the axis of Vzz; Pt2's d orbitals hold 8.87 electrons, and dxy + dx²−y² − (dxz + dyz)/2 − dz² is −0.05, with z along the axis of Vzz; Pt3's d orbitals hold 8.97 electrons, and dxy + dx²−y² − (dxz + dyz)/2 − dz² is −0.01, with z along the axis of Vzz. These counts move charge from anions to cations, so they compare only between sites with like neighbours, and to about 0.03 electron. A positive imbalance makes Vzz more positive, but uneven p orbitals, which aren't counted, often outweigh it.", "The gradient at Pt1, Pt2 and Pt3 is what is left of large parts that cancel.", "At Ti1, Ti2 and Ta, a coarser mesh of k-points may change the gradient by up to a quarter, or by 0.04 × 10²¹ V/m² where it is small.", "We haven't compared a gradient at Pt1, Pt2 and Pt3 with measurement, so the known error doesn't cover it.", "Where the asymmetry is near 1, Vzz's sign and axis say little."]}, "run_times": {"this_property": ["r²SCAN single point with electric field gradients (24 atoms, 490 k-points, spin-polarised): 14 min on 16 vCPUs (Intel Xeon).", "r²SCAN single point with electric field gradients on a coarser k-mesh as a check (24 atoms, 240 k-points, spin-polarised): 5.0 min on 16 vCPUs (Intel Xeon).", "r²SCAN single point (24 atoms, 240 k-points, spin-polarised): 7.5 min on 16 vCPUs (Intel Xeon).", "Together these used 7.0 vCPU-hours."]}}